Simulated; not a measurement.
{"formula": "ZnSnF4", "space_group": "C2/c", "property": "electric field gradients and quadrupole couplings", "method": {"name": "r²SCAN", "program": "dft", "known_error": "In our tests on 74 crystals, 83 quadrupole couplings of various elements lay typically 10% from the measured ones, and within 25% four times in five, though small ones can be far off."}, "notes": ["The gradients are for atoms at rest. Vzz is the tensor's principal value of largest size. A coupling is the size of eQVzz/h, for the isotope's tabulated quadrupole moment Q (Stone, IAEA, INDC(NDS)-0833, 2021). A site's number counts its element's sites in the structure's order.", "Spin–orbit coupling is left out, which can move the gradients at and beside Sn. In our tests it moved some heavy elements' by next to nothing, and Bi's in Bi₂Se₃ by over half.", "The remaining notes are on the crystal's structure and ground state.", "The gap of a halide in r²SCAN is typically 25 to 35% too narrow, by our tests."], "caution": "The crystal's structure or ground state is in some doubt; see the notes after the results.", "values": {"sites": {"Zn": {"Vzz_1e21_V_per_m2": -3.4, "asymmetry": 0.02, "Vzz_axis": "at 22° to its shortest bond (to F)", "isotope": "67Zn", "quadrupole_coupling_size_MHz": 10.0, "highest_NQR_line_MHz": 3.01}, "Sn": {"Vzz_1e21_V_per_m2": 6.72, "asymmetry": 0.61}, "F1": {"Vzz_1e21_V_per_m2": -6.74, "asymmetry": 0.71}, "F2": {"Vzz_1e21_V_per_m2": -5.41, "asymmetry": 0.48}}}, "structure": {"cell": {"a": 7.221, "b": 11.169, "c": 5.099, "beta": 124.83}, "sites": [["Zn", "4e", 0, 0.0795, 0.25], ["Sn", "4e", 0, 0.6459, 0.25], ["F", "8f", 0.1425, 0.2108, 0.1378], ["F", "8f", 0.2056, 0.0409, 0.7122]], "relaxed_in": "r²SCAN", "starting_structure": "a calculated one from the Alexandria database"}, "ground_state": {"method": "r²SCAN", "program": "dft", "energy_above_hull_meV_per_atom": 64, "magnetic_order": "none"}, "notes_on_the_results": {"notes": ["The remaining notes are on the crystal's structure and ground state.", "Another structure of this formula, one from Alexandria in space group P-1, lies 44 meV per atom below the crystal."]}, "run_times": {"this_property": ["r²SCAN single point with electric field gradients (12 atoms, 240 k-points): 12 s on 4 vCPUs (AMD EPYC)."]}}